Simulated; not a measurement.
{"formula": "NaF", "space_group": "Fm-3m", "property": "relaxed structure and ground state", "method": {"name": "PBEsol", "program": "dft", "in_general": "The crystal is relaxed with density functional theory in a plane-wave PAW code, using PBEsol, a GGA functional, with spin. DFT starts from a learned potential's guess (PET-MAD or PET-OMat) where that lies near the starting structure, and from the starting structure too where the guess goes far. A few collinear magnetic orders are tried wherever a moment survives, and the relaxation keeps the starting symmetry unless such an order lowers it. All this is at 0 K, for perfectly ordered crystals, without zero-point energy, spin–orbit coupling, a Hubbard U or long-range dispersion forces."}, "values": {"volume_Å3_per_atom": 12.39, "density_g_per_cm3": 2.81, "formation_energy_eV_per_atom": -2.703, "band_gap_eV": 6.2, "least_direct_gap_eV": 6.2, "magnetic_order": "none"}, "structure": {"cell": {"a": 4.628}, "sites": [["Na", "4a", 0, 0, 0], ["F", "4b", 0.5, 0.5, 0.5]], "relaxed_in": "PBEsol", "starting_structure": "a measured one from the Crystallography Open Database", "before_relaxation": {"space_group": "Fm-3m", "cell": {"a": 4.634}, "sites": [["Na", "4a", 0, 0, 0], ["F", "4b", 0.5, 0.5, 0.5]]}}, "measured": ["Measured at 303 K: a = 4.634 Å (Deshpande, Acta Crystallographica, 1961; COD 9007457). The relaxed volume is 0.4% smaller."], "notes_on_the_results": {"notes": ["Relaxed NaF: space group Fm-3m, 2 atoms in the primitive cell, 12.39 Å³ per atom, 2.81 g/cm³", "Neighbours: Na has 6 F at 2.31 Å [NaF₆ octahedron]. F has 6 Na at 2.31 Å. The shortest Na–Na distance is 3.27 Å.", "Formation energy: −2.703 eV per atom, from bcc Na (space group Im-3m) and F₂ molecules.", "Magnetism: no moments survive from a start with parallel spins.", "Band gap (PBEsol): 6.20 eV, direct, at Γ."]}, "run_times": {"this_calculation": ["PBEsol single point, 2 runs (2 atoms): 1 s (7×7×7 k-mesh, spin-polarised) and 1 s (12×12×12 k-mesh) on 4 vCPUs (Intel Xeon).", "PBEsol relaxation (2 atoms, 7×7×7 k-mesh, 4 steps): 3 s on 4 vCPUs (Intel Xeon).", "PBEsol single point with band energies, 2 runs (2 atoms, 7×7×7 k-mesh): 1 s (bands at 83 k-points) and 1 s (bands at 2 k-points) on 4 vCPUs (Intel Xeon).", "Together these used 28 vCPU-seconds."]}}